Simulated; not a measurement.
{"material": "amorphous Si₈₈La₁₂ oxide", "family": "silicate glasses and oxynitrides", "design": {"base": "Si", "second": "La", "second_percent": 12, "third": null, "third_percent": 0, "fourth": null, "fourth_percent": 0, "nitrogen": 0}, "nominal_atomic_percent": {"La": 4.08, "O": 65.99, "Si": 29.93}, "method": "One cell of this glass, which learned potentials quenched from the melt and DFT then relaxed. One cell's values scatter about the glass's. Springs kept the hot anions from pairing. So fast a quench leaves more disorder than a real glass has, and the composition may really crystallise or unmix. VASP then calculated the cells in r²SCAN+rVV10 at one k-point, without spin. A cell counts as relaxed if no force is over 0.15 eV/Å. A learned potential proposes how the ions follow a strain or a field, and directions in which it slides are pinned. That can leave one cell's modulus a fifth too high. The moduli are Voigt's averages, an upper bound. Neighbours are counted within 1.32 times the cation's usual distance to its three nearest anions, and their means are over the cations. The mean bond length averages each kind of bond's median. The formation energy is from the elements' crystals and molecules, whose runs had their own cutoff and k-meshes, with no correction. The electrons' responses are plain r²SCAN's. The spectrum is of independent electrons on a finer mesh, with the empty bands raised by HSE06's shift. Tauc's line is fitted where α is 30,000 to 200,000 per cm, and no gap is given where it ends well below the cells' lowest transitions. The index is at 633 nm, from ε∞ in a finite field, with that spectrum's dispersion.", "check_against_measurements": {"summary": "Against measurements on dense films and bulk glasses of oxides and oxynitrides, this method's mean error, and its root-mean-square error in a change, were: density 1% low and 5% (45 cases); Young's modulus 18% low and 21% (29 cases); index 1% high and 3% (34 cases); dielectric constant κ 3% low and 37% (76 cases); Tauc gap 13% low and 23% (31 cases, and 1 with no value). Over amorphous materials of all sorts, they were 1% high and 2% for 50 bond lengths, and 1% high and 13% for 53 coordination numbers. No formation energy or thermal conductivity was compared.", "properties": {"density": {"bar": "met", "least_change_taken_as_resolved": "12%"}, "Young's modulus": {"bar": "missed, with an error in a change of 21% (23% among films), against a bar of 11% and 64% for predicting no change", "least_change_taken_as_resolved": "26%"}, "refractive index": {"bar": "missed, with an error in a change of 4.1% among films, against a bar of 3.5% and 19% for predicting no change", "least_change_taken_as_resolved": "7%"}, "dielectric constant κ": {"bar": "missed, with an error in a change of 37% (45% among films), against a bar of 15% and 90% for predicting no change", "least_change_taken_as_resolved": "45%"}, "Tauc gap": {"bar": "missed, with an error in a change of 23%, against a bar of 9% and 39% for predicting no change", "least_change_taken_as_resolved": "26%"}, "mean bond length": {"bar": "missed, with an error in a change of 2.7% among films, against a bar of 2% and 22% for predicting no change", "least_change_taken_as_resolved": "4%"}, "mean coordination number": {"bar": "missed, with an error in a change of 13% (15% among films), against a bar of 10% and 69% for predicting no change", "least_change_taken_as_resolved": "17%"}}}, "atoms_in_the_cell": {"La": 4, "O": 66, "Si": 30}, "density_g_per_cm3": 2.797, "youngs_modulus_gpa": 71.878, "mean_coordination": 4.235, "mean_bond_length_angstrom": 1.767, "formation_energy_ev_per_atom": -3.058, "bulk_modulus_gpa": 46.846, "shear_modulus_gpa": 28.883, "failures": [], "structure_from_the_learned_potential": {"cubic_cell_side_angstrom": 11.336, "positions_angstrom": {"La": [[11.085, 4.44, 7.516], [4.402, 2.385, 8.531], [8.824, 1.668, 6.295], [6.022, 0.956, 3.927]], "O": [[3.399, 1.798, 10.984], [10.738, 3.739, 0.756], [2.335, 9.474, 1.484], [11.272, 2.137, 7.095], [9.033, 10.766, 6.606], [3.364, 4.094, 4.409], [9.655, 9.68, 3.997], [9.021, 7.227, 3.508], [8.529, 6.927, 10.216], [1.952, 8.944, 5.638], [7.287, 3.058, 4.693], [3.837, 5.934, 7.099], [10.909, 7.667, 5.345], [3.979, 6.412, 0.328], [1.876, 6.282, 8.775], [6.222, 7.831, 11.025], [1.015, 8.25, 3.304], [3.165, 2.762, 6.722], [4.786, 6.213, 4.813], [0.32, 4.631, 3.029], [8.341, 8.341, 5.857], [10.307, 6.196, 1.472], [9.895, 3.584, 4.81], [8.143, 0.343, 8.987], [8.531, 8.812, 0.73], [9.028, 6.285, 7.702], [4.941, 1.72, 1.997], [7.679, 6.465, 1.323], [9.572, 1.921, 10.448], [8.624, 0.87, 4.188], [1.518, 8.214, 10.64], [6.564, 1.41, 7.154], [3.571, 3.889, 1.189], [9.215, 11.127, 1.879], [11.246, 3.767, 9.531], [6.413, 5.704, 7.083], [7.081, 10.418, 3.268], [2.016, 6.428, 4.95], [1.399, 11.166, 6.932], [1.049, 3.654, 5.313], [2.061, 10.823, 10.6], [10.885, 7.262, 9.098], [4.399, 7.08, 9.252], [5.123, 10.644, 5.31], [2.308, 1.604, 1.902], [0.698, 1.72, 11.126], [3.255, 6.053, 2.702], [1.423, 8.854, 8.155], [3.775, 4.437, 9.307], [8.749, 8.803, 8.406], [3.738, 9.876, 7.389], [6.619, 10.05, 7.463], [10.851, 0.287, 8.764], [1.102, 10.933, 3.214], [8.615, 3.888, 7.396], [3.994, 9.022, 10.929], [1.495, 5.47, 0.823], [5.427, 0.427, 9.268], [5.405, 8.088, 6.447], [2.518, 1.567, 4.47], [9.794, 10.567, 10.734], [0.176, 2.005, 3.421], [11.082, 9.415, 1.36], [8.251, 5.467, 5.328], [1.942, 1.428, 8.871], [8.59, 4.681, 2.861]], "Si": [[4.667, 7.568, 10.767], [2.157, 9.74, 7.025], [3.488, 5.855, 8.683], [8.258, 9.483, 7.017], [0.993, 9.553, 2.368], [2.469, 9.4, 11.228], [8.621, 10.823, 3.379], [1.11, 7.671, 9.185], [7.977, 5.287, 6.915], [9.481, 8.228, 4.676], [3.668, 2.26, 1.253], [0.078, 5.02, 1.465], [8.358, 4.159, 4.362], [6.659, 0.288, 8.308], [1.138, 7.8, 4.836], [7.727, 7.553, 0.143], [9.57, 0.454, 9.744], [3.34, 5.708, 4.259], [9.284, 7.367, 8.882], [8.909, 6.17, 2.312], [1.542, 1.141, 3.231], [11.333, 3.458, 4.074], [5.165, 6.499, 6.364], [9.646, 9.971, 0.869], [5.126, 9.677, 6.534], [3.085, 5.423, 1.233], [10.889, 2.824, 10.778], [0.688, 0.95, 7.864], [2.014, 1.084, 10.482], [2.578, 2.983, 5.288]]}}, "structure_relaxed_by_dft": {"cubic_cell_side_angstrom": 11.336, "positions_angstrom": {"La": [[11.103, 4.45, 7.531], [4.4, 2.382, 8.553], [8.831, 1.669, 6.309], [6.03, 0.944, 3.903]], "O": [[3.389, 1.783, 10.989], [10.733, 3.735, 0.763], [2.339, 9.473, 1.48], [11.281, 2.143, 7.085], [9.039, 10.763, 6.609], [3.364, 4.089, 4.417], [9.679, 9.684, 4.005], [9.033, 7.232, 3.515], [8.541, 6.939, 10.234], [1.962, 8.947, 5.623], [7.276, 3.061, 4.703], [3.83, 5.944, 7.084], [10.915, 7.666, 5.358], [3.967, 6.423, 0.319], [1.868, 6.281, 8.751], [6.223, 7.83, 11.02], [1.005, 8.246, 3.301], [3.154, 2.778, 6.742], [4.79, 6.211, 4.8], [0.313, 4.635, 3.034], [8.338, 8.343, 5.855], [10.302, 6.2, 1.471], [9.891, 3.585, 4.817], [8.141, 0.335, 8.986], [8.524, 8.832, 0.743], [9.021, 6.292, 7.71], [4.953, 1.733, 1.982], [7.673, 6.482, 1.338], [9.573, 1.92, 10.446], [8.625, 0.876, 4.196], [1.525, 8.205, 10.632], [6.564, 1.405, 7.164], [3.564, 3.892, 1.179], [9.243, 11.14, 1.889], [11.274, 3.754, 9.54], [6.411, 5.699, 7.078], [7.111, 10.41, 3.265], [2.015, 6.424, 4.952], [1.398, 11.167, 6.921], [1.047, 3.665, 5.323], [2.041, 10.813, 10.592], [10.885, 7.265, 9.086], [4.395, 7.084, 9.241], [5.135, 10.652, 5.32], [2.311, 1.61, 1.917], [0.692, 1.703, 11.139], [3.237, 6.044, 2.698], [1.416, 8.857, 8.142], [3.77, 4.442, 9.301], [8.741, 8.807, 8.412], [3.739, 9.866, 7.385], [6.621, 10.047, 7.463], [10.842, 0.291, 8.747], [1.1, 10.931, 3.213], [8.624, 3.891, 7.396], [3.997, 9.032, 10.912], [1.485, 5.466, 0.815], [5.42, 0.399, 9.273], [5.419, 8.085, 6.448], [2.507, 1.566, 4.492], [9.8, 10.57, 10.73], [0.175, 2.008, 3.431], [11.086, 9.413, 1.353], [8.254, 5.472, 5.33], [1.932, 1.422, 8.873], [8.59, 4.684, 2.868]], "Si": [[4.667, 7.574, 10.757], [2.158, 9.739, 7.015], [3.482, 5.86, 8.67], [8.255, 9.484, 7.019], [0.994, 9.549, 2.365], [2.47, 9.396, 11.223], [8.648, 10.829, 3.386], [1.109, 7.673, 9.174], [7.979, 5.291, 6.917], [9.489, 8.231, 4.684], [3.663, 2.266, 1.252], [0.072, 5.022, 1.466], [8.357, 4.158, 4.368], [6.657, 0.275, 8.314], [1.142, 7.8, 4.832], [7.726, 7.568, 0.155], [9.57, 0.453, 9.739], [3.339, 5.705, 4.254], [9.283, 7.372, 8.888], [8.907, 6.176, 2.319], [1.54, 1.14, 3.242], [11.331, 3.463, 4.082], [5.166, 6.498, 6.353], [9.652, 9.981, 0.869], [5.131, 9.671, 6.536], [3.076, 5.426, 1.221], [10.893, 2.817, 10.787], [0.688, 0.948, 7.856], [2.005, 1.073, 10.482], [2.573, 2.987, 5.303]]}}, "run_times": ["melt and quench on the learned potential PET-MAD-S 1.6 (with VASP's single points, to correct its pressure), 5 runs (100 atoms): 4,384 to 6,954 s each on 4 vCPUs (AMD EPYC, Intel Xeon).", "r²SCAN+rVV10 relaxation in VASP, 6 runs (100 atoms): 268 to 1,398 s each on 16 vCPUs (AMD EPYC, Intel Xeon).", "r²SCAN response to a field in VASP, 4 runs (100 atoms): 1,085 to 1,683 s each on 16 vCPUs (AMD EPYC, Intel Xeon).", "r²SCAN+rVV10 force constants in VASP, 4 runs (100 atoms): 487 to 1,025 s each on 16 vCPUs (AMD EPYC, Intel Xeon).", "r²SCAN+rVV10 elastic constants in VASP, 6 runs (100 atoms): 761 to 1,522 s each on 16 vCPUs (AMD EPYC, Intel Xeon).", "HSE06 levels in VASP, 4 runs (100 atoms): 164 to 402 s each on 16 vCPUs (AMD EPYC).", "r²SCAN optical spectrum in VASP, 4 runs (100 atoms): 438 to 817 s each on 16 vCPUs (AMD EPYC, Intel Xeon).", "r²SCAN response to a field in VASP (again, by damped steps, as the Born charges had missed their sum rule) (100 atoms): 2,065 s on 16 vCPUs (AMD EPYC).", "melt and quench on the learned potential PET-MAD-S 1.6 (100 atoms): 3,205 s on 4 vCPUs (Intel Xeon)."]}